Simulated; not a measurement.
{"title": "Selective deposition: H₂ [hydrogen] on what MoO₂Br₂ [dibromodioxomolybdenum] leaves on amorphous TiO₂ with 4.1 OH per nm²", "notation": "A star marks what is bound to the surface. ·H marks a molecule or ligand that has taken up a hydrogen. ·H₂ marks one that has taken up two. Where an atom is called the face's, it may be the fragment's.", "series": [{"series": "Selective deposition: H₂ [hydrogen] on what MoO₂Br₂ [dibromodioxomolybdenum] leaves on each surface", "what_changes": "the surface"}, {"series": "Selective deposition: H₂ [hydrogen] on what each precursor leaves on amorphous TiO₂ with 4.1 OH per nm²", "what_changes": "the precursor"}, {"series": "Selective deposition: each co-reactant on what MoO₂Br₂ [dibromodioxomolybdenum] leaves on amorphous TiO₂ with 4.1 OH per nm²", "what_changes": "the co-reactant"}], "method": {"slab": "The slab is a free film of fixed area, which a learned potential quenched from the melt and r²SCAN+rVV10 relaxed. Its lower part is held, and its back is bare. r²SCAN+rVV10 chose the places of three split water molecules on top, and found none of the potential's annealed forms lower. It carries the product of the fastest first reaction that was found, O–H* + MoO₂Br₂ → O–MoO₂Br* + HBr. For this record DFT relaxed all but the 47 held atoms of the slab's 120 (MoTi₃₆H₅O₇₇Br), in a periodic cell of 13.00 by 13.00 Å at 120° (1.46 nm²) that is 30 Å high.", "dft": "Plane-wave PAW DFT, with a cutoff of 540 eV (around which the plane waves fade out), the Γ point alone, Gaussian smearing of 0.01 eV and a dipole correction. Each gas is one molecule in a box, at the same cutoff. Structures were converged on r²SCAN+rVV10's own forces, to 0.03 eV/Å unless a doubt says otherwise, by our optimiser, in which a learned potential only chooses the next point. Each energy is then a single point with a search for lower electronic states, magnetic ones included. The values in HSE06-D3(BJ), optB88-vdW, rev-vdW-DF2 and ωB97M-V are such single points on r²SCAN+rVV10's structures, and not those methods' own minima or saddles.", "search_for_poses": "The bound state is the lowest unreacted one that the searches for reactions met, so only places near the reacting sites were tried.", "search_for_reactions": "The sorts of reaction were chosen by rule, from the molecule's groups and the face's sites. Each was searched with the potential PET-MAD (PET-MAD-S 1.6, learned from r²SCAN without spin), with D3(BJ) added, from many docked starts at a few sites of each kind, by climbing from half-made bonds and by driving them. A second search with a learned potential proposed further paths. DFT followed the likeliest paths of the likeliest sorts, going by their tops and by how firmly their products are held. A product is its own path's, and a lower one may lie at another site. A saddle has a negative curvature in DFT, and was followed down on both sides. No barrier was searched for between the gas, the bound state and a path's own start. A lower path, or another reaction altogether, may exist.", "warnings": "The optimiser's points go through the program's interface for dynamics, which can warn of a trajectory's energy whenever the search jumps to an unrelated structure. A real change of electronic state at a given structure shows against its single point, and is then listed as a doubt.", "states": "All of these are r²SCAN+rVV10's, unless a key names another method. An atom's number is its place in the cell, and a bonded neighbour is any atom within about 1.3 times the sum of the covalent radii, which at a saddle can be a mere contact. Energies count from the surface before the step, with any arriving gas far away. An imaginary wavenumber is from DFT's curvature along a direction that the optimiser's model gave, so its size is a lower limit. A slab's gap and edges are those of the whole thin slab at its k-points, surface states and underside included, so they aren't the material's own. Where a molecule has no bound empty level, its LUMO is a state of its box. The dipole is the whole cell's, and is positive where its positive end is on top. Lists of vibrations hold the other atoms still, and so can give a smaller imaginary one. Positions are those of the molecule and the atoms that hold it, with the vacuum along +z."}, "known_errors": ["This method's transition states missed our check against measurements: r²SCAN+rVV10 put 18 of 19, mostly of small molecules on silicon and metals, lower against the gas than experiments do, and was off by 0.38 eV on average (76% of their mean size, or 3.7 decades in a rate at 250 °C), and rev-vdW-DF2 by 0.30 eV (59%). A second check judged r²SCAN+rVV10's mean errors by pass marks that we fixed beforehand. Its measurements are mostly of small molecules, and its desorptions mostly of weakly bound ones, near 200 K. The 55 free-energy barriers to desorption from metals were 22% off, mostly too high, which passes, but is no better than guessing one value for all (rev-vdW-DF2 was 30% off, mostly too low, and misses). Without Au and Ag r²SCAN+rVV10's error is 32%, which would miss. The 31 on bare oxides and graphite were 18% off, which passes (rev-vdW-DF2 was 29% off, and misses). The 20 prefactors of desorption were 1.5 decades off, mostly too high, which only just passes, but is no better than guessing one value for all. The 16 free-energy barriers to a first reaction on metals were 26% off, mostly too low, which misses (rev-vdW-DF2 was 26% off, mostly too low, and misses). The 14 free-energy barriers to a layer's decomposition on metals were 51% off, mostly too high, which misses, and is no better than guessing one value for all (rev-vdW-DF2 was 50% off, and misses). The worst was four times too high, in a perfect layer that left its fragments no free site, and 3 more layers gave no value. The 10 chances that a precursor reacts at a collision were 4.2 decades off, too high in 8, which misses, and is no better than guessing one value for all (rev-vdW-DF2 was 4.0 decades off, too high in 8, and misses). About half of those references are our estimates from the dose that saturates a face, whereas the calculation is for its best site. The 12 chances that H₂ or CH₄ reacts at a collision with a metal were 1.6 decades off, too high in 12, which passes (rev-vdW-DF2 was 1.0 decades off, too high in 10, and passes). The 43 full layers' densities were 27% off, which misses. On metals the outcome was right for 42 of 43 molecules that react on heating, and 18 of 27 that leave whole, which misses. Another 5 of its slowest cases hadn't ended. No rate was checked for a precursor of Mo, Ru or Hf, on a native oxide, or for any precursor on a layer.", "In r²SCAN+rVV10, 39 bound states moved by 0.02 eV on average (1% of the binding), and by 0.2 eV at most. The tops of 34 fastest reactions moved by 0.11 eV (11% of the barrier): four were lower by 0.1 to 0.5 eV, and three were higher, the worst by 0.8 and 1.2 eV. Once a slower reaction's top fell by 0.5 eV, which made it the fastest. Both searches share their potentials and their rules for sites, so they can miss the same path.", "Outside the rates, energies are electronic ones, extrapolated to no smearing, with no zero-point, thermal or entropy terms and no spin–orbit coupling. They hold for this slab and coverage, and the slab's size wasn't varied for this case.", "The face is one ideal slab, without steps, defects or impurities other than any that its description names, and it carries one such molecule in each cell.", "These are calculated steps on ideal slabs, and no forecast of whether or where a film grows, even where the methods agree. A rule that we built on such steps called 22 of 50 published cases of selective deposition rightly (44%), where always saying “no selectivity” gets 25."], "doubts": ["The fragment is taken as given. By r²SCAN+rVV10 at 250 °C and 10 Pa it forms at 10^4.1 s⁻¹ for each site. That first reaction has doubts of its own.", "Some of these results are doubtful; see the notes after them."], "binding": {"value": {"quantity": "adsorption energy, which is negative where it binds. With its sign turned it's the barrier to desorption, if none lies in the way of adsorption", "eV": {"r²SCAN+rVV10": -0.09, "HSE06-D3(BJ)": -0.12, "optB88-vdW": -0.12, "rev-vdW-DF2": -0.08, "ωB97M-V": -0.11}, "agreement": "The slab's 5 methods with dispersion agree on the sign, and span 0.04 eV, about a value near zero."}, "held_by": "no bond or hydrogen bond, going by distances", "shortest_distances_Å": {"its H to the face's Ti": 3.16}, "states": {"the surface alone": {"bonded_neighbours_Å": {"O11": "Ti100 1.81, Ti25 1.90", "Ti100": "O50 1.80, O11 1.81, O89 1.81, O115 2.03, O71 2.08"}, "bader_charges_e": {"O11": -1.14, "Ti100": 2.32}, "gap_eV": {"r²SCAN+rVV10": 3.11, "HSE06-D3(BJ)": 4.1}, "band_edges_from_the_vacuum_eV": {"r²SCAN+rVV10": {"highest_filled": -7.86, "lowest_empty": -4.75}, "HSE06-D3(BJ)": {"highest_filled": -8.42, "lowest_empty": -4.31}}, "dipole_e_Å": 0.17}, "the free molecule": {"bonded_neighbours_Å": {"H121": "H122 0.74"}, "bader_charges_e": {"H121": 0.0}, "homo_lumo_gap_eV": {"r²SCAN+rVV10": 10.91, "HSE06-D3(BJ)": 11.49}}, "the bound molecule": {"bonded_neighbours_Å": {"O11": "Ti100 1.82, Ti25 1.91, Ti79 2.49", "Ti100": "O50 1.80, O89 1.81, O11 1.82, O115 2.03, O71 2.07", "H121": "H122 0.75"}, "bader_charges_e": {"O11": -1.15, "Ti100": 2.32, "H121": 0.0, "sum over the atoms from the gas": 0.0}, "gap_eV": {"r²SCAN+rVV10": 3.1, "HSE06-D3(BJ)": 4.1}, "dipole_e_Å": 0.17}}, "vibrations": {"method": "r²SCAN+rVV10, harmonic, with imaginary wavenumbers written as negative", "moving_atoms": "H2", "zero_point_energy_less_the_reactants_eV": 0.05, "wavenumbers_per_cm": [4373, 344, 202, 157, 123, 42]}, "positions_Å": "O11 -1.11 9.12 14.03; Ti25 -0.72 10.40 12.66; O50 0.62 6.95 13.83; O71 -1.75 6.92 15.61; Ti79 -2.85 8.60 12.31; O89 1.32 9.10 15.47; Ti100 -0.09 8.04 15.07; O115 0.01 7.45 17.01; H121 -2.37 9.87 16.26; H122 -2.42 9.74 16.99"}, "reactions": [{"sort": "transfer of its hydrogen to the fragment's Br", "equation": "MoO₂Br* + H₂ → MoHO₂* + HBr", "reacting_bonds": {"where_the_path's_search_began": "at the grafted Mo, with the molecule's hydrogen going straight to the Br", "bonds_to_form": ["H122–Br120", "Mo117–H121"], "bonds_to_break": ["H121–H122"], "bonds_free_to_break_or_stay": ["Mo117–Br120"]}, "outcome": "One saddle was found on the path.", "values": [{"quantity": "barrier, from the bound molecule to the highest saddle", "eV": {"r²SCAN+rVV10": 1.19, "HSE06-D3(BJ)": 1.29, "optB88-vdW": 1.25, "rev-vdW-DF2": 1.22, "ωB97M-V": 1.37}, "agreement": "The slab's 5 methods with dispersion span 0.18 eV, or 15% of r²SCAN+rVV10's value."}, {"quantity": "energy of the highest saddle, from the reactants apart", "eV": {"r²SCAN+rVV10": 1.1, "HSE06-D3(BJ)": 1.17, "optB88-vdW": 1.13, "rev-vdW-DF2": 1.14, "ωB97M-V": 1.27}, "agreement": "The slab's 5 methods with dispersion agree on the sign, and span 0.17 eV, or 15% of r²SCAN+rVV10's value."}, {"quantity": "reaction energy with all the products on the surface, from the reactants apart", "eV": {"r²SCAN+rVV10": 0.81, "HSE06-D3(BJ)": 0.65, "optB88-vdW": 0.78, "rev-vdW-DF2": 0.81, "ωB97M-V": 0.63}, "agreement": "The slab's 5 methods with dispersion agree on the sign, and span 0.18 eV, or 22% of r²SCAN+rVV10's value."}, {"quantity": "reaction energy with the by-product in the gas, from the reactants apart", "eV": {"r²SCAN+rVV10": 1.26, "HSE06-D3(BJ)": 1.11, "optB88-vdW": 1.25, "rev-vdW-DF2": 1.18, "ωB97M-V": 1.01}, "agreement": "The slab's 5 methods with dispersion agree on the sign, and span 0.25 eV, or 20% of r²SCAN+rVV10's value."}, {"quantity": "desorption energy of the by-product, which includes the surface's relaxation afterwards, with no barrier searched for", "eV": {"r²SCAN+rVV10": 0.45, "HSE06-D3(BJ)": 0.47, "optB88-vdW": 0.46, "rev-vdW-DF2": 0.37, "ωB97M-V": 0.38}, "agreement": "The slab's 5 methods with dispersion agree on the sign, and span 0.10 eV, or 22% of r²SCAN+rVV10's value."}], "notes": ["HSE06-D3(BJ)'s values are less sure, since the program warned of the saddle (dispersion reference change)."], "states": [{"state": "the path's start", "is": "a minimum", "energy_eV": -0.04, "lengths_Å": {"H122–Br120": 3.94, "Mo117–H121": 3.66, "H121–H122": 0.74, "Mo117–Br120": 2.45}}, {"state": "the saddle", "is": "a saddle", "energy_eV": 1.1, "lengths_Å": {"H122–Br120": 1.82, "Mo117–H121": 1.88, "H121–H122": 0.93, "Mo117–Br120": 3.07}, "angles_deg": {"H121–H122–Br120": 166, "Mo117–Br120–H122": 42, "H122–H121–Mo117": 90, "Br120–Mo117–H121": 62}, "imaginary_wavenumber_per_cm": 196, "bonded_neighbours_Å": {"Mo117": "O118 1.68, O119 1.69, O71 1.94, O115 2.14, H121 1.88, H122 2.10, Br120 3.07", "Br120": "H122 1.82, Ti100 2.99, Mo117 3.07", "H121": "H122 0.93, Mo117 1.88", "H122": "H121 0.93, Br120 1.82, Mo117 2.10"}, "bader_charges_e": {"Mo117": 2.58, "Br120": -0.47, "H121": -0.25, "H122": 0.22}, "gap_eV": {"r²SCAN+rVV10": 2.94, "HSE06-D3(BJ)": 3.95}, "dipole_e_Å": 0.4, "other_bonds_since_the_reactants": "Ti100–Br120 formed"}, {"state": "the path's end", "is": "a minimum", "energy_eV": 0.81, "lengths_Å": {"H122–Br120": 1.46, "Mo117–H121": 1.71, "H121–H122": 3.43, "Mo117–Br120": 3.73}, "bonded_neighbours_Å": {"Mo117": "O118 1.68, O119 1.71, O71 2.02, O115 2.08, H121 1.71", "Br120": "H122 1.46", "H121": "Mo117 1.71", "H122": "Br120 1.46"}, "bader_charges_e": {"Mo117": 2.51, "Br120": -0.25, "H121": -0.3, "H122": 0.25}, "gap_eV": {"r²SCAN+rVV10": 3.25, "HSE06-D3(BJ)": 4.34}, "dipole_e_Å": 0.24}, {"state": "the surface after the step", "is": "a minimum", "lengths_Å": {"Mo117–H121": 1.71}, "bonded_neighbours_Å": {"Mo117": "O118 1.69, O119 1.69, O71 2.04, O115 2.10, H121 1.71", "H121": "Mo117 1.71"}, "bader_charges_e": {"Mo117": 2.5, "H121": -0.31}, "gap_eV": {"r²SCAN+rVV10": 3.22, "HSE06-D3(BJ)": 4.39}, "band_edges_from_the_vacuum_eV": {"r²SCAN+rVV10": {"highest_filled": -7.98, "lowest_empty": -4.77}, "HSE06-D3(BJ)": {"highest_filled": -8.69, "lowest_empty": -4.3}}, "dipole_e_Å": 0.16}, {"state": "the leaving gas", "is": "a molecule of HBr", "lengths_Å": {"H122–Br120": 1.42}, "bonded_neighbours_Å": {"Br120": "H122 1.42", "H122": "Br120 1.42"}, "bader_charges_e": {"Br120": -0.13, "H122": 0.13}, "homo_lumo_gap_eV": {"r²SCAN+rVV10": 6.8, "HSE06-D3(BJ)": 7.32}}], "vibrations_at_its_top": {"method": "r²SCAN+rVV10, harmonic, with imaginary wavenumbers written as negative", "moving_atoms": "H2BrMoO", "zero_point_energy_less_the_reactants_eV": 0.11, "wavenumbers_per_cm": [2021, 1495, 1086, 1006, 955, 578, 448, 415, 255, 242, 146, 104, 74, 58, -152]}, "positions_Å": {"the saddle": "O71 -1.76 6.86 15.65; Ti100 -0.04 8.10 15.16; O115 -0.56 8.37 17.12; Mo117 -1.59 6.56 17.56; O118 -2.90 7.21 18.39; O119 -1.72 4.88 17.75; Br120 1.27 5.89 16.68; H121 -0.24 6.56 18.86; H122 0.38 6.29 18.22", "the surface after the step": "O71 -1.75 6.92 15.61; O115 0.01 7.47 17.03; Mo117 -1.61 6.24 17.54; O118 -2.99 6.83 18.31; O119 -1.70 4.56 17.36; H121 -0.57 6.24 18.90"}}, {"sort": "transfer of its hydrogen to the fragment's O", "equation": "MoO₂Br* + H₂ → MoHOBr(OH)*", "reacting_bonds": {"where_the_path's_search_began": "at the grafted Mo, with the molecule's hydrogen going straight to the O", "bonds_to_form": ["H122–O118", "Mo117–H121"], "bonds_to_break": ["H121–H122"]}, "outcome": "One saddle was found on the path.", "values": [{"quantity": "barrier, from the bound molecule to the highest saddle", "eV": {"r²SCAN+rVV10": 1.49, "HSE06-D3(BJ)": 1.65, "optB88-vdW": 1.66, "rev-vdW-DF2": 1.56, "ωB97M-V": 1.75}, "agreement": "The slab's 5 methods with dispersion span 0.26 eV, or 17% of r²SCAN+rVV10's value."}, {"quantity": "energy of the highest saddle, from the reactants apart", "eV": {"r²SCAN+rVV10": 1.4, "HSE06-D3(BJ)": 1.53, "optB88-vdW": 1.54, "rev-vdW-DF2": 1.48, "ωB97M-V": 1.65}, "agreement": "The slab's 5 methods with dispersion agree on the sign, and span 0.25 eV, or 18% of r²SCAN+rVV10's value."}, {"quantity": "reaction energy with all the products on the surface, from the reactants apart", "eV": {"r²SCAN+rVV10": -0.08, "HSE06-D3(BJ)": -0.16, "optB88-vdW": 0.12, "rev-vdW-DF2": 0.09, "ωB97M-V": -0.26}, "agreement": "The slab's 5 methods with dispersion disagree on the sign, and span 0.38 eV, about a value near zero."}], "states": [{"state": "the saddle", "is": "a saddle", "energy_eV": 1.4, "lengths_Å": {"H122–O118": 1.3, "Mo117–H121": 1.89, "H121–H122": 0.95}, "angles_deg": {"H121–H122–O118": 143, "H122–H121–Mo117": 77}, "imaginary_wavenumber_per_cm": 1347, "bonded_neighbours_Å": {"Mo117": "O119 1.67, O118 1.92, O71 1.98, O115 2.01, H121 1.89, H122 1.92, Br120 2.48", "O118": "Mo117 1.92, Ti43 2.06", "H121": "H122 0.95, Mo117 1.89", "H122": "H121 0.95, Mo117 1.92"}, "bader_charges_e": {"Mo117": 2.53, "O118": -1.04, "H121": -0.24, "H122": 0.38, "sum over the atoms from the gas": 0.13}, "gap_eV": {"r²SCAN+rVV10": 2.75, "HSE06-D3(BJ)": 3.71}, "dipole_e_Å": 0.56, "other_bonds_since_the_reactants": "Ti43–O118 formed"}, {"state": "the path's end", "is": "a minimum", "energy_eV": -0.08, "lengths_Å": {"H122–O118": 0.97, "Mo117–H121": 1.66, "H121–H122": 2.1}, "bonded_neighbours_Å": {"Mo117": "O119 1.65, O115 2.01, O118 2.01, O71 2.03, H121 1.66, Br120 2.55", "O118": "H122 0.97, Mo117 2.01, Ti43 2.07", "H121": "Mo117 1.66", "H122": "O118 0.97"}, "bader_charges_e": {"Mo117": 2.38, "O118": -1.18, "H121": -0.14, "H122": 0.63, "sum over the atoms from the gas": 0.49}, "gap_eV": {"r²SCAN+rVV10": 2.57, "HSE06-D3(BJ)": 3.65}, "dipole_e_Å": 0.26, "other_bonds_since_the_reactants": "Ti43–O118 formed"}]}], "other_sorts_that_were_searched": [{"sort": "addition of its H–H to the fragment's oxygen", "equation": "MoO₂Br* + H₂ → (MoO₂Br·H₂)*, with its H–H bond parted", "outcome": "The potential ranked it behind those above, so DFT didn't follow it."}], "rates": {"about": "Rates are by transition-state theory, from each named method's energies on r²SCAN+rVV10's structures, with a value for each temperature. The spread is the range of the methods' logarithms. rev-vdW-DF2 and optB88-vdW are close kin, so their agreement shows little. Gases are ideal, with their translation, rigid rotation, symmetry number and spin. Calculated vibrations are r²SCAN+rVV10's harmonic ones, of the whole molecule and of the surface's light atoms that it engages. A small imaginary one counts as real, and any under 50 cm⁻¹ is raised to that. Estimated vibrations come from a rule of ours, which turns a gas's rigid motions into soft vibrations and is fitted to calculated ones, so their prefactors are only typical ones. On 919 calculated states, most of them outside that fit, it misses the free energy's thermal part by 12% on average (about 13-fold in a rate at 280 °C), and by far more with bulky ligands, so it's shifted to match a like calculated state where there is one. Where H₂ meets a precursor's fragment, the estimate for a top or an added product is instead the median of the like calculated ones, which misses those by 7% on average. Every site is taken to cover 0.2 nm², to match the calculated one, to ignore its neighbours and to trap each molecule that strikes it while it's empty. Desorption follows from that by detailed balance. “At once” marks a constant over kT/h, about 10¹³ s⁻¹, where this theory fails and no spread is given. A reaction's rate is how fast an unreacted site is converted for good, if that were its only reaction. A product can fall back until its by-product leaves, or until a further step uses it up, which is assumed to take a second. Only the time that a site spends unreacted is counted, so a rate can exceed that step's. The rate includes the wait for a molecule, so it can't exceed the collisions, and methods that all reach that limit may still differ on the barrier. Tunnelling, other conformers and a weakly bound molecule's free gliding are left out, so the spread isn't the whole error. These are single steps on an ideal face, and not rates of growth.", "celsius": [150, 250, 350, 450], "gas_pressure_Pa": 10, "log10_collisions_with_a_site_per_second": [5.3, 5.2, 5.2, 5.1], "the_whole_molecule": {"vibrations": "calculated", "entropy_of_adsorption_J_per_mol_K_at_250_C_and_1_bar": -67, "desorption": {"log10_prefactor_per_second_at_250_C": 12.5, "arrhenius_activation_energy_eV_at_250_C": {"optB88-vdW": 0.03, "HSE06-D3(BJ)": 0.03, "ωB97M-V": 0.01}, "log10_rate_constant_per_second": {"r²SCAN+rVV10": [12.5, 12.5, 12.5, 12.5], "rev-vdW-DF2": [12.6, 12.6, 12.5, 12.5], "optB88-vdW": [12.2, 12.2, 12.3, 12.3], "HSE06-D3(BJ)": [12.1, 12.2, 12.3, 12.3], "ωB97M-V": [12.3, 12.3, 12.4, 12.3], "spread": [0.5, 0.4, 0.2, 0.2]}}, "log10_share_of_sites_taken_if_it_did_not_react": {"r²SCAN+rVV10": [-7.2, -7.3, -7.3, -7.3], "rev-vdW-DF2": [-7.3, -7.4, -7.4, -7.4], "optB88-vdW": [-6.9, -7.0, -7.1, -7.1], "HSE06-D3(BJ)": [-6.9, -7.0, -7.1, -7.1], "ωB97M-V": [-7.0, -7.1, -7.2, -7.2], "spread": [0.4, 0.4, 0.3, 0.3]}}, "reactions": [{"equation": "MoO₂Br* + H₂ → MoHO₂* + HBr", "vibrations": "calculated", "over_its_transition_state_from_the_bound_molecule": {"log10_prefactor_per_second_at_250_C": 9.7, "arrhenius_activation_energy_eV_at_250_C": {"r²SCAN+rVV10": 1.16, "rev-vdW-DF2": 1.18, "optB88-vdW": 1.21, "HSE06-D3(BJ)": 1.25, "ωB97M-V": 1.34}, "log10_rate_constant_per_second": {"r²SCAN+rVV10": [-4.0, -1.4, 0.4, 1.7], "rev-vdW-DF2": [-4.4, -1.7, 0.1, 1.4], "optB88-vdW": [-4.7, -1.9, -0.1, 1.3], "HSE06-D3(BJ)": [-5.2, -2.3, -0.4, 1.0], "ωB97M-V": [-6.2, -3.2, -1.1, 0.4], "spread": [2.2, 1.8, 1.5, 1.3]}}, "log10_reverse_rate_constant_per_second": {"r²SCAN+rVV10": [8.7, 9.3, 9.7, 10.1], "rev-vdW-DF2": [8.2, 9.0, 9.4, 9.8], "optB88-vdW": [8.0, 8.8, 9.3, 9.7], "HSE06-D3(BJ)": [5.9, 7.1, 7.9, 8.5], "ωB97M-V": [4.6, 6.0, 7.0, 7.7], "spread": [4.1, 3.3, 2.7, 2.4]}, "desorption_of_its_by_product": {"log10_prefactor_per_second_at_250_C": 14.9, "arrhenius_activation_energy_eV_at_250_C": {"r²SCAN+rVV10": 0.37, "rev-vdW-DF2": 0.3, "optB88-vdW": 0.39, "HSE06-D3(BJ)": 0.39, "ωB97M-V": 0.3}, "log10_rate_constant_per_second": {"r²SCAN+rVV10": [10.5, 11.3, 11.9, 12.3], "rev-vdW-DF2": [11.4, 12.1, 12.5, 12.8], "optB88-vdW": [10.3, 11.2, 11.8, 12.2], "HSE06-D3(BJ)": [10.3, 11.2, 11.8, 12.2], "ωB97M-V": [11.3, 12.0, 12.5, 12.8], "spread": [1.1, 0.9, 0.7, 0.6]}}, "log10_chance_that_a_colliding_molecule_reacts_before_it_leaves": {"r²SCAN+rVV10": [-16.5, -13.9, -12.1, -10.8], "rev-vdW-DF2": [-17.0, -14.3, -12.4, -11.1], "optB88-vdW": [-16.9, -14.2, -12.3, -11.0], "HSE06-D3(BJ)": [-17.3, -14.5, -12.6, -11.3], "ωB97M-V": [-18.5, -15.5, -13.5, -12.0], "spread": [2.0, 1.6, 1.4, 1.2]}, "log10_rate_per_site_per_second_if_it_were_the_only_reaction": {"r²SCAN+rVV10": [-11.3, -8.7, -6.9, -5.7], "rev-vdW-DF2": [-11.7, -9.0, -7.2, -5.9], "optB88-vdW": [-11.6, -9.0, -7.2, -5.9], "HSE06-D3(BJ)": [-12.1, -9.3, -7.5, -6.1], "ωB97M-V": [-13.3, -10.3, -8.3, -6.8], "spread": [2.0, 1.6, 1.4, 1.1]}}, {"equation": "MoO₂Br* + H₂ → MoHOBr(OH)*", "note": "By r²SCAN+rVV10 at 350 °C its product mostly falls back, so its rate rests on the assumed further step, and would be higher if that is quicker.", "vibrations": "calculated and estimated", "over_its_transition_state_from_the_bound_molecule": {"log10_prefactor_per_second_at_250_C": 9.5, "log10_rate_constant_per_second": {"r²SCAN+rVV10": [-7.9, -4.6, -2.3, -0.7], "rev-vdW-DF2": [-8.8, -5.3, -2.9, -1.2], "optB88-vdW": [-9.9, -6.2, -3.7, -1.9], "HSE06-D3(BJ)": [-9.8, -6.1, -3.6, -1.8], "ωB97M-V": [-11.1, -7.1, -4.5, -2.6], "spread": [3.2, 2.5, 2.2, 1.9]}}, "log10_rate_per_site_per_second_if_it_were_the_only_reaction": {"r²SCAN+rVV10": [-15.2, -12.0, -11.1, -11.0], "rev-vdW-DF2": [-16.1, -13.0, -12.5, -12.2], "optB88-vdW": [-16.8, -13.5, -12.7, -12.4], "HSE06-D3(BJ)": [-16.7, -13.1, -10.9, -10.5], "ωB97M-V": [-18.1, -14.3, -11.7, -10.1], "spread": [2.9, 2.3, 1.8, 2.3]}}]}, "notes_on_the_results": {"doubts": ["This is one patch of 1.5 nm² of one glass, whose sites differ from each other and from other patches'. It has a hollow about 5 Å deep. In r²SCAN+rVV10 its three water molecules gain 1.35, 1.05 and 0.44 eV in turn, so the last is too weakly bound to stay even in moist air, and the second would probably desorb in a hot, dry reactor.", "D3's coefficients for Mo switch near these structures, by a step of about 0.09 eV for each such atom, so HSE06-D3(BJ)'s values are less sure."]}, "run_times": ["r²SCAN+rVV10 relaxation, with the learned potential PET-MAD choosing the steps, 10 runs (120 to 122 atoms): 91 to 416 s each on 16 vCPUs (AMD EPYC, Intel Xeon).", "r²SCAN+rVV10 single point, with a search for lower electronic states, 16 runs (120 to 122 atoms): 191 to 973 s each on 16 vCPUs (AMD EPYC, Intel Xeon).", "r²SCAN+rVV10 relaxation of a molecule in the DFT code, with the learned potential PET-MAD choosing the steps, 2 runs (2 atoms): 13 to 17 s each on 8 vCPUs (AMD EPYC).", "r²SCAN+rVV10 single point of a molecule in the DFT code, with a search for lower electronic states, 2 runs (2 atoms): 18 to 24 s each on 8 vCPUs (AMD EPYC).", "search for the step's paths with the learned potential PET-MAD and D3(BJ), 3 runs (122 atoms): 1,635 to 2,980 s each on 16 vCPUs (AMD EPYC, Intel Xeon).", "first guesses at the step's saddles with the learned potential PET-MAD and D3(BJ), 3 runs (122 atoms): 313 to 410 s each on 16 vCPUs (AMD EPYC, Intel Xeon).", "searches for saddles and their ends with a learned potential, and not DFT, 9 runs (122 atoms): 22 to 143 s each on one shared H100.", "turning groups about their bonds, with no energies, 3 runs: 2 s each on 4 vCPUs (AMD EPYC).", "checks of the proposed structures with the learned potential PET-MAD and D3(BJ), 3 runs (122 atoms): 296 to 470 s each on 8 vCPUs (AMD EPYC, Intel Xeon).", "r²SCAN+rVV10 search for saddles and their ends in the DFT code, with the learned potential PET-MAD choosing the steps, 2 runs (122 atoms): 694 to 2,348 s each on 32 vCPUs (AMD EPYC).", "anneals by molecular dynamics, and relaxations with a learned potential, and not DFT, 2 runs (120 to 122 atoms): 56 to 67 s each on one shared H100.", "rev-vdW-DF2 single point of a molecule in the DFT code, with a search for lower electronic states, 2 runs (2 atoms): 10 to 18 s each on 8 vCPUs (AMD EPYC).", "optB88-vdW single point of a molecule in the DFT code, with a search for lower electronic states, 2 runs (2 atoms): 10 to 15 s each on 8 vCPUs (AMD EPYC, Intel Xeon).", "HSE06-D3(BJ) single point of a molecule in the DFT code, with a search for lower electronic states, 2 runs (2 atoms): 9 to 15 s each on 8 vCPUs (AMD EPYC, Intel Xeon).", "ωB97M-V single point of a molecule in the DFT code, with a search for lower electronic states, 2 runs (2 atoms): 25 to 38 s each on 8 vCPUs (AMD EPYC, Intel Xeon).", "rev-vdW-DF2 single point, with a search for lower electronic states (120 atoms): 172 s on 16 vCPUs (Intel Xeon).", "optB88-vdW single point, with a search for lower electronic states (120 atoms): 104 s on 16 vCPUs (Intel Xeon).", "HSE06-D3(BJ) single point, with a search for lower electronic states (120 atoms): 806 s on 16 vCPUs (AMD EPYC).", "ωB97M-V single point, with a search for lower electronic states (120 atoms): 2,106 s on 16 vCPUs (AMD EPYC).", "rev-vdW-DF2 single points on 4 structures in the DFT code, with a search for lower electronic states (122 atoms): 892 s on 16 vCPUs (Intel Xeon).", "optB88-vdW single points on 4 structures in the DFT code, with a search for lower electronic states (122 atoms): 315 s on 16 vCPUs (AMD EPYC).", "HSE06-D3(BJ) single points on 4 structures in the DFT code, with a search for lower electronic states (122 atoms): 6,045 s on 16 vCPUs (Intel Xeon).", "ωB97M-V single points on 4 structures in the DFT code, with a search for lower electronic states (122 atoms): 22,737 s on 16 vCPUs (Intel Xeon).", "rev-vdW-DF2 single points on 3 structures in the DFT code, with a search for lower electronic states (122 atoms): 392 s on 16 vCPUs (AMD EPYC).", "optB88-vdW single points on 3 structures in the DFT code, with a search for lower electronic states (122 atoms): 240 s on 16 vCPUs (AMD EPYC).", "HSE06-D3(BJ) single points on 3 structures in the DFT code, with a search for lower electronic states (122 atoms): 4,312 s on 16 vCPUs (Intel Xeon).", "ωB97M-V single points on 3 structures in the DFT code, with a search for lower electronic states (122 atoms): 13,471 s on 16 vCPUs (Intel Xeon).", "r²SCAN+rVV10 force constants by finite differences in the DFT code, 9 runs (120 to 122 atoms): 266 to 1,213 s each on 16 vCPUs (Intel Xeon).", "r²SCAN+rVV10 force constants by finite differences in the DFT code, 2 runs (2 atoms): 25 to 60 s each on 8 vCPUs (AMD EPYC, Intel Xeon)."]}